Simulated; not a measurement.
{"formula": "K3USb2Se6", "space_group": "C2/m", "property": "band gap", "method": {"name": "HSE06, without phonons or spin–orbit coupling", "program": "dft", "known_error": "We have no test on such magnets, and in our tests on four magnetic dioxides of actinides HSE06 missed the measured gap by 0.3 eV on average."}, "notes": ["Whether the gap is direct is judged in the zone of the magnetic cell, which is twice as large as the crystal's primitive cell and folds its bands.", "HSE06 with spin–orbit coupling isn't set up here for magnets.", "Spin–orbit coupling, which is left out, splits a partly filled f shell, and may change this gap markedly.", "The remaining notes are on the crystal's structure and ground state.", "A partly filled 5f shell has several states in r²SCAN, and a calculation can end in one that is up to 0.1 eV per atom above the lowest, with another gap and another ranking of the magnetic orders.", "The ground state's moments on uranium are the spins alone, without the orbital moments that spin–orbit coupling brings. The real moments on uranium, and their order, may be quite different, or they may vanish.", "r²SCAN puts the filled 5f levels of uranium too high and the empty ones too low, so the real gap may be much wider than r²SCAN's.", "The ground state's band edges weren't searched for again with spin–orbit coupling, so its gap with that may be too wide. The ground state's two gaps alone don't show whether spin–orbit coupling has inverted the bands.", "r²SCAN+rVV10 can choose the wrong magnetic order, or give one to a crystal that really has none."], "structure": {"cell": {"a": 7.36, "b": 12.748, "c": 7.933, "beta": 108.02}, "sites": [["K", "2a", 0, 0, 0], ["K", "4g", 0, 0.3328, 0], ["U", "2d", 0, 0.5, 0.5], ["Sb", "4h", 0, 0.1667, 0.5], ["Se", "4i", 0.2327, 0, 0.7106], ["Se", "8j", 0.2389, 0.3312, 0.7102]], "relaxed_in": "r²SCAN+rVV10", "starting_structure": "a calculated one from the Alexandria database"}, "values": {"band_gap_eV": 1.09, "gap_type": "direct", "least_direct_gap_eV": 1.09, "band_gap_with_spin_orbit_eV": null}, "ground_state": {"method": "r²SCAN+rVV10", "program": "dft", "energy_above_hull_meV_per_atom": 42, "band_gap_eV": 0.3, "band_gap_with_spin_orbit_eV": 0.12, "magnetic_order": "antiferromagnetic"}, "run_times": {"this_property": ["HSE06 single point with band energies, 2 runs (24 atoms, 12 k-points, bands at 7 k-points, spin-polarised): 9.5 to 12 min each on 32 vCPUs (AMD EPYC).", "PBEsol+U single point, 2 runs (24 atoms, 4 k-points, spin-polarised): 11 s to 2.6 min each on 4 vCPUs (AMD EPYC).", "PBEsol+U search for the lowest filling of the orbitals (24 atoms, 4 k-points, spin-polarised, light settings): 3.0 min on 4 vCPUs (AMD EPYC).", "Together these used 12 vCPU-hours."]}}